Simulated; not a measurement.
{"formula": "Cu5Si", "space_group": "Cm", "property": "electric field gradients and quadrupole couplings", "method": {"name": "r²SCAN", "program": "dft", "known_error": "In our tests on 74 crystals, 83 quadrupole couplings of various elements lay typically 10% from the measured ones, and within 25% four times in five, though small ones can be far off."}, "notes": ["The gradients are for atoms at rest. Vzz is the tensor's principal value of largest size. A coupling is the size of eQVzz/h, for the isotope's tabulated quadrupole moment Q (Stone, IAEA, INDC(NDS)-0833, 2021). A site's number counts its element's sites in the structure's order."], "caution": "Some of these results are doubtful; see the notes after them.", "values": {"sites": {"Cu1": {"Vzz_1e21_V_per_m2": 2.42, "asymmetry": 0.26, "Vzz_axis": "along a (towards a neighbouring Si)", "isotope": "63Cu", "quadrupole_coupling_size_MHz": 12.9, "highest_NQR_line_MHz": 6.51}, "Cu2": {"Vzz_1e21_V_per_m2": -1.45, "asymmetry": 0.24, "Vzz_axis": "at 36° to its shortest bond (to Cu)", "isotope": "63Cu", "quadrupole_coupling_size_MHz": 7.69, "highest_NQR_line_MHz": 3.88}, "Cu3": {"Vzz_1e21_V_per_m2": 1.21, "asymmetry": 0.41, "Vzz_axis": "towards a neighbouring Cu", "isotope": "63Cu", "quadrupole_coupling_size_MHz": 6.43, "highest_NQR_line_MHz": 3.3}, "Cu4": {"Vzz_1e21_V_per_m2": 1.78, "asymmetry": 0.27, "Vzz_axis": "at 32° to its shortest bond (to Si)", "isotope": "63Cu", "quadrupole_coupling_size_MHz": 9.45, "highest_NQR_line_MHz": 4.78}, "Cu5": {"Vzz_1e21_V_per_m2": 1.37, "asymmetry": 0.13, "Vzz_axis": "along c (towards a neighbouring Si)", "isotope": "63Cu", "quadrupole_coupling_size_MHz": 7.27, "highest_NQR_line_MHz": 3.64}, "Si": {"Vzz_1e21_V_per_m2": 1.87, "asymmetry": 0.4}}}, "structure": {"cell": {"a": 9.313, "b": 2.614, "c": 5.94, "beta": 105.9}, "sites": [["Cu", "2a", 0, 0, 0], ["Cu", "2a", 0.0445, 0, 0.6016], ["Cu", "2a", 0.3243, 0, 0.6729], ["Cu", "2a", 0.3793, 0, 0.2636], ["Cu", "2a", 0.6641, 0, 0.3322], ["Si", "2a", 0.7127, 0, 0.9354]], "relaxed_in": "r²SCAN", "starting_structure": "a calculated one from the Alexandria database"}, "ground_state": {"method": "r²SCAN", "program": "dft", "energy_above_hull_meV_per_atom": 53, "magnetic_order": "none"}, "notes_on_the_results": {"notes": ["By Löwdin's projections, Cu1's d orbitals hold 9.76 electrons, and dxy + dx²−y² − (dxz + dyz)/2 − dz² is +0.05, with z along the axis of Vzz; Cu2's d orbitals hold 9.77 electrons, and dxy + dx²−y² − (dxz + dyz)/2 − dz² is −0.03, with z along the axis of Vzz; Cu4's d orbitals hold 9.76 electrons, and dxy + dx²−y² − (dxz + dyz)/2 − dz² is +0.03, with z along the axis of Vzz. These counts move charge from anions to cations, so they compare only between sites with like neighbours, and to about 0.03 electron. A positive imbalance makes Vzz more positive, but uneven p orbitals, which aren't counted, often outweigh it.", "At Si, a coarser mesh of k-points may change the gradient by up to a quarter, or by 0.04 × 10²¹ V/m² where it is small.", "The remaining notes are on the crystal's structure and ground state.", "Another structure of this formula, one from Alexandria in space group P-62m, lies 38 meV per atom below the crystal."]}, "run_times": {"this_property": ["r²SCAN single point with electric field gradients, 2 runs (6 atoms): 34 s (2,880 k-points) and 72 s (6,144 k-points) on 16 vCPUs (AMD EPYC).", "r²SCAN single point (6 atoms, 1,536 k-points): 23 s on 16 vCPUs (AMD EPYC).", "Together these used 34 vCPU-minutes."]}}